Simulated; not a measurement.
{"formula": "Mg14MnTiO16", "space_group": "Pmmm", "property": "electric field gradients and quadrupole couplings", "method": {"name": "r²SCAN+U (U = 1.7 eV on Mn and 1.4 eV on Ti)", "program": "dft", "known_error": "In our tests on 74 crystals, none a known magnet or with a U, 83 quadrupole couplings lay typically 10% from the measured ones, but small ones can be far off, and in four salts with nearly degenerate d orbitals Fe's Mössbauer splittings were mostly 1.6 to 3 times too large."}, "notes": ["The gradients are for atoms at rest. Vzz is the tensor's principal value of largest size. A coupling is the size of eQVzz/h, for the isotope's tabulated quadrupole moment Q (Stone, IAEA, INDC(NDS)-0833, 2021). A site's number counts its element's sites in the structure's order.", "The gradients are those of the magnetic state, whose order, uneven filling of the orbitals or slight distortion can give a site a gradient or an asymmetry that the structure's symmetry forbids. Where it makes a site's atoms differ, the largest is given. An NQR line leaves out the hyperfine field of that order, which would split it.", "The remaining notes are on the crystal's structure and ground state.", "In our tests on oxides, the gap in r²SCAN with a U missed measured ones by 0.5 eV on average, and was about as often too wide as too narrow.", "r²SCAN+U can choose the wrong magnetic order, or give one to a crystal that really has none."], "caution": "Some of these results are doubtful; see the notes after them.", "structure": {"cell": {"a": 4.236, "b": 8.473, "c": 8.514}, "sites": [["Mg", "1a", 0, 0, 0], ["Mg", "1e", 0, 0.5, 0], ["Mg", "2o", 0.5, 0.2502, 0], ["Mg", "2p", 0.5, 0.2476, 0.5], ["Mg", "2s", 0.5, 0, 0.2469], ["Mg", "2t", 0.5, 0.5, 0.2473], ["Mg", "4u", 0, 0.2509, 0.2471], ["Mn", "1c", 0, 0, 0.5], ["Ti", "1g", 0, 0.5, 0.5], ["O", "1b", 0.5, 0, 0], ["O", "1d", 0.5, 0, 0.5], ["O", "1f", 0.5, 0.5, 0], ["O", "1h", 0.5, 0.5, 0.5], ["O", "2m", 0, 0.2493, 0], ["O", "2n", 0, 0.2511, 0.5], ["O", "2q", 0, 0, 0.2418], ["O", "2r", 0, 0.5, 0.2387], ["O", "4v", 0.5, 0.2497, 0.2511]], "relaxed_in": "r²SCAN+U (U = 1.7 eV on Mn and 1.4 eV on Ti)", "starting_structure": "a calculated one from the Materials Project"}, "values": {"sites": {"Mg1": {"Vzz_1e21_V_per_m2": -0.69, "asymmetry": 0.2, "isotope": "25Mg", "quadrupole_coupling_size_MHz": 3.31, "highest_NQR_line_MHz": 0.983}, "Mg2": {"Vzz_1e21_V_per_m2": -1.14, "asymmetry": 0.12, "isotope": "25Mg", "quadrupole_coupling_size_MHz": 5.5, "highest_NQR_line_MHz": 1.64}, "Mg3": {"Vzz_1e21_V_per_m2": 0.3, "asymmetry": 0.01, "isotope": "25Mg", "quadrupole_coupling_size_MHz": 1.47, "highest_NQR_line_MHz": 0.44}, "Mg4": {"Vzz_1e21_V_per_m2": -0.18, "asymmetry": 0.11, "isotope": "25Mg", "quadrupole_coupling_size_MHz": 0.866, "highest_NQR_line_MHz": 0.259}, "Mg5": {"Vzz_1e21_V_per_m2": 0.17, "asymmetry": 0.18, "isotope": "25Mg", "quadrupole_coupling_size_MHz": 0.82, "highest_NQR_line_MHz": 0.244}, "Mg6": {"Vzz_1e21_V_per_m2": -0.141, "asymmetry": 0.95, "isotope": "25Mg", "quadrupole_coupling_size_MHz": 0.68, "highest_NQR_line_MHz": 0.181}, "Mg7": {"Vzz_1e21_V_per_m2": 0.156, "asymmetry": 0.35, "isotope": "25Mg", "quadrupole_coupling_size_MHz": 0.749, "highest_NQR_line_MHz": 0.219}, "Mn": {"Vzz_1e21_V_per_m2": 1.92, "asymmetry": 0.22, "Vzz_axis": "along c (towards a neighbouring O)", "isotope": "55Mn", "quadrupole_coupling_size_MHz": 15.3, "highest_NQR_line_MHz": 4.55}, "Ti": {"Vzz_1e21_V_per_m2": -5.28, "asymmetry": 0.08, "isotope": "49Ti", "quadrupole_coupling_size_MHz": 31.5, "highest_NQR_line_MHz": 6.75}, "O1": {"Vzz_1e21_V_per_m2": -0.39, "asymmetry": 0.99, "isotope": "17O", "quadrupole_coupling_size_MHz": 0.24, "highest_NQR_line_MHz": 0.064}, "O2": {"Vzz_1e21_V_per_m2": 0.89, "asymmetry": 0.39, "isotope": "17O", "quadrupole_coupling_size_MHz": 0.551, "highest_NQR_line_MHz": 0.161}, "O3": {"Vzz_1e21_V_per_m2": 0.57, "asymmetry": 0.75, "isotope": "17O", "quadrupole_coupling_size_MHz": 0.35, "highest_NQR_line_MHz": 0.096}, "O4": {"Vzz_1e21_V_per_m2": 1.38, "asymmetry": 0.48, "isotope": "17O", "quadrupole_coupling_size_MHz": 0.856, "highest_NQR_line_MHz": 0.247}, "O5": {"Vzz_1e21_V_per_m2": 0.47, "asymmetry": 0.86, "isotope": "17O", "quadrupole_coupling_size_MHz": 0.293, "highest_NQR_line_MHz": 0.079}, "O6": {"Vzz_1e21_V_per_m2": -0.57, "asymmetry": 0.62, "isotope": "17O", "quadrupole_coupling_size_MHz": 0.35, "highest_NQR_line_MHz": 0.099}, "O7": {"Vzz_1e21_V_per_m2": 0.177, "asymmetry": 0.18, "isotope": "17O", "quadrupole_coupling_size_MHz": 0.109, "highest_NQR_line_MHz": 0.033}, "O8": {"Vzz_1e21_V_per_m2": 0.056, "asymmetry": 0.55, "isotope": "17O", "quadrupole_coupling_size_MHz": 0.035, "highest_NQR_line_MHz": 0.01}, "O9": {"Vzz_1e21_V_per_m2": 0.145, "asymmetry": 0.01, "isotope": "17O", "quadrupole_coupling_size_MHz": 0.09, "highest_NQR_line_MHz": 0.027}}}, "ground_state": {"method": "r²SCAN+U", "program": "dft", "energy_above_hull_meV_per_atom": 63, "magnetic_order": "antiferromagnetic"}, "notes_on_the_results": {"notes": ["By Löwdin's projections, Mn's d orbitals hold 5.33 electrons, and dxy + dx²−y² − (dxz + dyz)/2 − dz² is 0.00, with z along the axis of Vzz. These counts move charge from anions to cations, so they compare only between sites with like neighbours, and to about 0.03 electron. A positive imbalance makes Vzz more positive, but uneven p orbitals, which aren't counted, often outweigh it.", "Where the asymmetry is near 1, Vzz's sign and axis say little.", "The remaining notes are on the crystal's structure and ground state.", "The lowest calculated mixture of competing phases rests on the fitted energy of Mn, with which that metal's compounds are usually off by 0.1 eV for each of its atoms, and seldom by over 0.3. Alloys and other metal-rich compounds of Mn are left out in r²SCAN+U, and one of them might lower the mixture.", "The electrons with a U may settle in several states, and this is the lowest that a search found in this cell."]}, "run_times": {"this_property": ["r²SCAN+U single point with electric field gradients (64 atoms, 72 k-points, spin-polarised): 80 s on 16 vCPUs (AMD EPYC).", "r²SCAN+U single point (64 atoms, 72 k-points, spin-polarised): 2.1 min on 16 vCPUs (AMD EPYC).", "Together these used 55 vCPU-minutes."]}}